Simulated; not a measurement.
{"property": "capture of carriers at a defect's level", "host": "α-Al₂O₃", "formula": "Al2O3", "space_group": "R-3c", "defect": "C on a site of Al next to Ge on a site of Al", "symbol": "C_Al–Ge_Al", "level": "(+2/+1)", "series": ["Capture at the levels of C_Al–Ge_Al in α-Al₂O₃", "Capture at the (+2/+1) level of C_Al in α-Al₂O₃, alone and with a neighbouring defect", "Capture at the (+2/+1) level of Ge_Al in α-Al₂O₃, alone and with a neighbouring defect"], "method": "Every value is calculated by DFT, and not measured, in our plane-wave PAW DFT code. Each is under its method's name: the screened hybrid HSE06; DD-r²SCAN, which is r²SCAN with a share of 1/ε∞ = 0.322 of unscreened exact exchange; the middle-range hybrid HISS; or plain r²SCAN, whose gap is too narrow. The cell has 190 sites, on r²SCAN's lattice, with one mean-value k-point and smooth cutoffs centred on 510 eV (HSE06 and HISS) and 540 eV (DD-r²SCAN and r²SCAN). Each charge's start came from a search of many sites, shapes and spins in r²SCAN and HSE06, on an earlier build. HSE06 relaxed those starts. To find two states that a downhill path joins, one charge's structure is then given the other charge and relaxed. Each method relaxed both states at those spins, and followed each along the line through the minima, with closed shells kept unpolarised. Lower electronic states were searched for at both minima's structures, and not at the other points. The points take a looser SCF tolerance than the default, which moved a test's energy by under 0.2 meV. Where the carrier leaves its orbital on the defect, the difference of the two curves is extended as a straight line. Levels have Kumagai and Oba's correction (Phys. Rev. B 89, 195205), and count from that method's own band edges. The ions beyond the cell are added, as a second vibration that a point charge displaces, to the relaxation energies, Huang–Rhys factors, light, barriers and cross-sections. Cross-sections follow Alkauskas, Yan and Van de Walle (Phys. Rev. B 90, 075202), on each method's anharmonic curves. All take HSE06's electron–phonon coupling with the bands within 26 meV of the edge, uncorrected for the cell's charge, and a point charge's Sommerfeld factor at HSE06's harmonic mean mass. That analysis is by our own code. There is no spin–orbit coupling, dispersion term, vibrational entropy or narrowing of the gap by vibrations.", "lab_check": {"result": "This kind missed most of the marks that were set before it was compared with measurements. Only its levels passed. The figures are HSE06's, mostly for Si, Ge and GaN, and no gate oxide or silicon nitride was checked.", "levels": "Passed in HSE06 and DD-r²SCAN, and missed in the other two. 55 of 57 were found, and missed by 0.13 eV on average (10% of the gap), and by up to 0.67. DD-r²SCAN's missed by 0.13, HISS's by 0.18 and r²SCAN's by 0.28. Differences within a host missed by 0.14 eV, which is 90% of their mean size, though those over 0.2 eV had the right sign in 93% of pairs. The only three in oxides (Ga₂O₃ and ZnO) were all about 0.4 eV too shallow (34 to 71% of their depth). HSE06's gaps of GaN and AlN are 8% too narrow, and the other hybrids' 5 to 16% too wide. Oxides' gaps may be further off.", "relaxation_energies": "Missed. 20 were too large by 0.17 eV on average (53% of the measured mean), as an offset and not a factor, and the other hybrids' were larger still. In GaN about 0.07 eV of that comes from how the measured ones are defined. Changes within a host were good to 28%, and those over 0.1 eV had the right sign in 96% of pairs. Ten phonon energies were 37% too low, largely as they leave out the ions beyond the cell.", "light": "Missed. All 16 energies were too low, by 0.45 eV on average (17%; DD-r²SCAN's missed by 12% and HISS's by 11%) and by up to 1.3 in ZnO, though changes over 0.2 eV within a host all had the right sign. Ten widths in GaN were within 11% on average, but their order was unreliable.", "cross_sections": "Missed badly. 30 of 44 got a value. The 16 that release under three times their relaxation energy were off by a median factor of 10, and by up to 10⁵. The other 14 were off by a median factor of about 6,000, and by up to 10¹⁰ or more, nearly all too low, as were all 7 at attractive centres.", "barriers": "Missed. The cross-sections' own had a value for only 11, which missed by 0.02 eV on average, or as much as their size. Of the 16 classical barriers on the curves, 8 were under 0.1 eV, and the rest were 0.12 to 2.3 eV. So a high barrier or a small cross-section here doesn't show that the real capture is slow."}, "known_error": "A random sample, of 69 levels of 25 defects, was repeated in HSE06 in a cell about twice as large, at one k-point. In gaps over 2 eV the levels moved by 0.3% of the gap on average, the relaxation energies by 1.5% of their mean and the barriers by 5% of theirs. In narrower gaps those were 1.3%, 7% and 27%, the last mostly in a few cases. Cross-sections typically moved under twofold, but at worst by over 10⁵ (in Ge). By the later, fuller set of those repeats, about one in nine distances between the minima, and one in seven Huang–Rhys factors, moved by 10% or more. Searching 26 crossings in all coordinates changed their barriers by about 20% of their mean, and lowered 5 by over 0.1 eV. In a small cell, VASP's HSE06 repeated 172 sums of the two relaxation energies to 0.3% of their mean in the wider gaps, and to 0.5% in the narrower. In one more it ended in another electronic state, and was 55% higher. A barrier that rests on an extended curve is rough. Searching 61 defects again, with three times the random moves, found a lower state at 7 of their 183 stable charges (4%).", "definitions": "Q is the mass-weighted distance along the straight line from the higher charge's minimum (x = 0) to the lower's (x = 1). A charge's relaxation energy is its energy at the other's structure above its own minimum. Its phonon energy is from the cell's curvature along Q about that minimum, and its Huang–Rhys factor counts the phonons in its relaxation. A barrier on the curves is the least classical energy at which the two states meet, with the carrier at its band's edge. Tunnelling or a crossing off the line can make a real activation energy far lower, and a repulsive centre's field adds to it. Marcus's is (released − λ)²/4λ, for the mean relaxation energy λ, where the two are within twofold. A capture is inverted if it releases more than the final charge's relaxation energy. Light's energies are vertical ones, between the level and that band's edge. They're given where they lie in the gap and both charges keep the carrier on the defect, and don't show that it glows. A width is at half height, for a Gaussian. It takes one vibration along the line for all those in the cell, and so is narrower than they would give wherever soft and stiff ones both take part. A cross-section is for direct capture by many phonons alone, into one final structure, and is the coefficient over √(3kT/m), with the density-of-states mass. It leaves out capture through excited or hydrogen-like states, other vibrations, Auger capture and light, so a real one can be far larger. The carrier is taken to be in its band, though many oxides trap holes by themselves. A host's atom between the sites, with an empty site beside it, has sometimes just swung aside by about 1 Å, with its bonds whole. A small v is a vacancy.", "notes_with_values_in_HSE06_unless_they_name_another_method": ["Some of these results are doubtful; see the notes after them."], "band_gap_eV": {"HSE06": 8.11, "DD-r²SCAN": 10.15, "HISS": 9.45, "r²SCAN": 7.15}, "level_above_valence_band_eV": {"HSE06": 4.42, "DD-r²SCAN": 5.4, "HISS": 5.03, "r²SCAN": 3.5}, "distance_between_the_minima_u½Å": {"HSE06": 1.55, "DD-r²SCAN": 1.56, "HISS": 1.54, "r²SCAN": 1.55}, "longest_move_of_an_atom_Å": {"HSE06": 0.24, "DD-r²SCAN": 0.24, "HISS": 0.23, "r²SCAN": 0.24}, "part_of_each_relaxation_energy_from_ions_beyond_the_cell_eV": 0.39, "states": [{"charge": 2, "net_spin_μB": 0, "structure_in_HSE06": "One C lies 0.87 Å from a 6-fold site of Al, with 3 O at 1.29 Å. One Ge lies on a 6-fold site of Al, with 6 O at 1.87 to 1.92 Å. Those two atoms are 3.36 Å apart.", "relaxation_energy_eV": {"HSE06": 2.29, "DD-r²SCAN": 2.45, "HISS": 2.41, "r²SCAN": 2.22}, "phonon_energy_meV": {"HSE06": 83, "DD-r²SCAN": 86, "HISS": 86, "r²SCAN": 83}, "Huang_Rhys_factor": {"HSE06": 26.0, "DD-r²SCAN": 28.0, "HISS": 27.0, "r²SCAN": 26.0}}, {"charge": 1, "net_spin_μB": 1, "structure_in_HSE06": "One C lies between the sites, with 3 O at 1.39 Å. One Ge lies on a 6-fold site of Al, with 6 O at 1.85 to 1.93 Å. A 6-fold site of Al is empty, 1.12 Å from the C and 2.48 Å from the Ge. Those two atoms are 3.60 Å apart.", "relaxation_energy_eV": {"HSE06": 1.82, "DD-r²SCAN": 1.96, "HISS": 1.91, "r²SCAN": 1.8}, "phonon_energy_meV": {"HSE06": 78, "DD-r²SCAN": 80, "HISS": 80, "r²SCAN": 77}, "Huang_Rhys_factor": {"HSE06": 22.0, "DD-r²SCAN": 23.0, "HISS": 23.0, "r²SCAN": 22.0}}], "electron_capture": {"reaction": "C_Al–Ge_Al(+2) + e⁻ → C_Al–Ge_Al(+1)", "centre": "attractive", "energy_released_eV": {"HSE06": 3.69, "DD-r²SCAN": 4.75, "HISS": 4.41, "r²SCAN": 3.65}, "barrier_on_the_curves_eV": {"DD-r²SCAN": "over 2.5"}, "Marcus's_barrier_eV": {"HSE06": 0.33, "DD-r²SCAN": 0.74, "HISS": 0.59, "r²SCAN": 0.34}, "emitted_light_eV": {"HSE06": 1.87, "DD-r²SCAN": 2.8, "HISS": 2.5, "r²SCAN": 1.86}, "its_width_at_0_K_eV": {"HSE06": 0.76, "DD-r²SCAN": 0.79, "HISS": 0.79, "r²SCAN": 0.75}, "absorbed_light_that_frees_the_carrier_eV": {"HSE06": 5.98, "DD-r²SCAN": 7.21, "HISS": 6.82, "r²SCAN": 5.87}, "doubts_on_the_cross_section": "An attractive centre often captures much faster through its hydrogen-like states.", "direct_multiphonon_cross_section_at_300_K_cm²": {"HSE06": 1.2e-18, "DD-r²SCAN": 6.2e-24, "HISS": 6.9e-22, "r²SCAN": 1.3e-18}, "its_range_among_the_hybrids_in_decades": 5.3, "in_HSE06": {"coupling_eV_per_u½Å": 0.094, "coupling_taken_at": "C_Al–Ge_Al(+1)", "Sommerfeld_factor_at_300_K": 20.0, "coefficient_at_300_K_cm³_per_s": 2.2e-11, "cross_section_cm²": {"150 K": 1.7e-18, "450 K": 1.6e-18}, "its_activation_energy_near_300_K_eV": 0.0}}, "hole_capture": {"reaction": "C_Al–Ge_Al(+1) + h⁺ → C_Al–Ge_Al(+2)", "centre": "repulsive", "energy_released_eV": {"HSE06": 4.42, "DD-r²SCAN": 5.4, "HISS": 5.03, "r²SCAN": 3.5}, "Marcus's_barrier_eV": {"HSE06": 0.68, "DD-r²SCAN": 1.15, "HISS": 0.95, "r²SCAN": 0.28}, "emitted_light_eV": {"HSE06": 2.13, "DD-r²SCAN": 2.94, "HISS": 2.62, "r²SCAN": 1.28}, "its_width_at_0_K_eV": {"HSE06": 1.02, "DD-r²SCAN": 1.07, "HISS": 1.07, "r²SCAN": 0.97}, "absorbed_light_that_frees_the_carrier_eV": {"HSE06": 6.24, "DD-r²SCAN": 7.35, "HISS": 6.95, "r²SCAN": 5.29}, "direct_multiphonon_cross_section_at_300_K_cm²": {"HSE06": 2.6e-22, "DD-r²SCAN": "under 1e-24", "HISS": 1e-23, "r²SCAN": 6.4e-20}, "in_HSE06": {"coupling_eV_per_u½Å": 0.022, "coupling_taken_at": "C_Al–Ge_Al(+2)", "Sommerfeld_factor_at_300_K": 0.0013, "coefficient_at_300_K_cm³_per_s": 2.1e-15, "cross_section_cm²": {"150 K": 2.2e-23, "450 K": 1.6e-21}, "its_activation_energy_near_300_K_eV": 0.1}}, "agreement_between_methods": {"the_level_lies": {"in the gap's upper half": "HSE06, DD-r²SCAN and HISS", "in the gap's lower half": "r²SCAN"}, "the_lower_barrier_on_the_curves_is": {"the hole's": "HSE06, DD-r²SCAN, HISS and r²SCAN"}, "the_electron's_capture_is": {"inverted": "HSE06, DD-r²SCAN, HISS and r²SCAN"}, "the_hole's_capture_is": {"inverted": "HSE06, DD-r²SCAN, HISS and r²SCAN"}, "range_of_λ_among_the_hybrids_as_percent_of_its_mean": 7}, "atoms_in_HSE06": {"orbital_that_takes_the_carrier": "By Löwdin's projections at x = 0.5 and one k-point, which can make like atoms differ, it has 58% on C1 (mostly p), 9% on O2 (mostly p), 9% on O1 (mostly p) and 9% on O3 (mostly p), and 0% on the half of the atoms that is furthest from the defect.", "bonds_and_near_distances_that_change_most_Å_from_+2_to_+1": ["Al2–O3 2.294 → 2.158", "Al3–O2 2.294 → 2.158", "O1–Al1 2.294 → 2.159", "Al4–O1 2.276 → 2.165", "Al6–O3 2.276 → 2.165", "Al5–O2 2.276 → 2.165"], "columns": "atom | place at x = 0, in Å from the defect's middle | move to x = 1, in Å | moments at x = 0 and 1, in μB | Bader charges likewise", "nearest_atoms": ["C1 | 0.00 0.00 1.68 | 0.00 0.00 0.24 | 0.00 0.54 | 2.40 1.63", "Ge1 | 0.00 0.00 -1.68 | 0.00 0.00 0.01 | 0.00 0.00 | 2.62 2.62", "O1 | 0.65 -1.11 1.70 | 0.08 -0.04 0.00 | 0.00 0.09 | -1.41 -1.43", "O2 | 0.64 1.12 1.70 | 0.00 0.09 0.00 | 0.00 0.09 | -1.41 -1.43", "O3 | -1.29 -0.01 1.70 | -0.08 -0.04 0.00 | 0.00 0.09 | -1.41 -1.43", "O4 | 1.54 0.00 -0.63 | 0.00 0.01 -0.01 | 0.00 0.00 | -1.57 -1.57", "O5 | -0.77 1.34 -0.63 | -0.01 -0.01 -0.01 | 0.00 0.00 | -1.57 -1.57", "O6 | -0.77 -1.33 -0.63 | 0.01 -0.01 -0.01 | 0.00 0.00 | -1.57 -1.57", "O7 | 0.73 -1.47 -2.68 | 0.00 0.00 -0.01 | 0.00 0.00 | -1.59 -1.60", "O8 | 0.91 1.37 -2.68 | 0.00 0.00 -0.01 | 0.00 0.00 | -1.59 -1.60", "O9 | -1.64 0.11 -2.68 | 0.00 0.00 -0.01 | 0.00 0.00 | -1.59 -1.60", "Al1 | 2.41 -1.31 0.24 | -0.07 0.02 0.04 | 0.00 0.01 | 2.59 2.59", "Al2 | -2.34 -1.43 0.24 | 0.05 0.05 0.04 | 0.00 0.01 | 2.59 2.59", "Al3 | -0.07 2.74 0.24 | 0.02 -0.07 0.04 | 0.00 0.01 | 2.59 2.59", "Al4 | 2.46 -1.37 3.05 | -0.04 0.01 -0.02 | 0.00 0.01 | 2.58 2.58", "Al5 | -0.04 2.82 3.05 | 0.01 -0.03 -0.02 | 0.00 0.01 | 2.58 2.58", "Al6 | -2.42 -1.45 3.05 | 0.02 0.03 -0.02 | 0.00 0.01 | 2.58 2.58"]}, "curves_in_HSE06": {"columns": "x | Q in u½Å | the cell's energy in eV above its own minimum, of C_Al–Ge_Al(+2) | of C_Al–Ge_Al(+1). Brackets mark a point that the curve leaves out, as one charge's electrons are changing their state there or before it, and a dash one that wasn't obtained.", "points": ["-1.16 | -1.79 | 2.593 | 5.168", "-0.84 | -1.30 | 1.395 | 3.915", "-0.55 | -0.85 | 0.598 | 2.927", "-0.27 | -0.41 | 0.141 | 2.108", "0.00 | 0.00 | 0.000 | 1.424", "0.25 | 0.39 | 0.124 | 0.861", "0.50 | 0.77 | 0.491 | 0.406", "0.75 | 1.16 | 1.088 | 0.106", "1.00 | 1.55 | 1.892 | 0.000", "1.29 | 1.99 | 3.041 | 0.150", "1.58 | 2.44 | 4.363 | 0.599", "1.89 | 2.92 | 5.886 | 1.389", "2.22 | 3.44 | (7.605) | 2.577"]}, "host_crystal": {"primitive_cell_Å": ["-4.7596 0.0000 0.0000", "2.3798 -4.1219 0.0000", "-2.3798 1.3740 4.3321"], "supercell_matrix": [[-2, -3, -1], [0, 2, -1], [3, 0, -1]], "nearest_image_Å": 12.7, "means_over_directions_in_r²SCAN": {"optical_permittivity": 3.1, "static_permittivity": 10.1, "mean_longitudinal_optical_phonon_meV": 108}, "masses_of_one_band_and_valley_in_HSE06": {"electron": {"density_of_states": 0.38, "harmonic_mean": 0.38}, "hole": {"density_of_states": 2.1, "harmonic_mean": 0.9}}}, "notes_on_the_results": {"notes_with_values_in_HSE06_unless_they_name_another_method": ["In C_Al–Ge_Al(+1), C has left its site.", "In DD-r²SCAN the bound on the electron's barrier holds only on this straight line. Two parabolas with the mean relaxation energy would cross at under half that height, so a bent path may be far lower."]}, "run_times": ["HSE06 relaxation and search for lower electronic states in our DFT code, 3 runs (190 atoms): 18 to 33 s each on one H100.", "HSE06 in our DFT code: both charges' relaxations, the points of both curves, and the searches for lower electronic states (190 atoms): 196 s on one H100.", "HSE06 relaxation of the perfect supercell, and band edges in the primitive cell, in our DFT code (190 atoms): 22 s on one H200.", "HSE06 electron–phonon couplings with the band edges in our DFT code (190 atoms): 108 s on one H100.", "DD-r²SCAN in our DFT code: both charges' relaxations, the points of both curves, and the searches for lower electronic states (190 atoms): 176 s on one H100.", "DD-r²SCAN relaxation of the perfect supercell, and band edges in the primitive cell, in our DFT code (190 atoms): 14 s on one H200.", "HISS in our DFT code: both charges' relaxations, the points of both curves, and the searches for lower electronic states (190 atoms): 186 s on one H100.", "HISS relaxation of the perfect supercell, and band edges in the primitive cell, in our DFT code (190 atoms): 28 s on one H200.", "r²SCAN in our DFT code: both charges' relaxations, the points of both curves, and the searches for lower electronic states (190 atoms): 633 s on 32 vCPUs (Intel Xeon 6975P-C).", "r²SCAN relaxation of the perfect supercell, and band edges in the primitive cell, in our DFT code (190 atoms): 12 s on 32 vCPUs (AMD EPYC)."]}